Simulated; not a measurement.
{"material": "amorphous Si₄₉Al₂₁Ge₁₅Zn₁₅ oxide", "family": "silicate glasses and oxynitrides", "design": {"base": "Si", "second": "Zn", "second_percent": 15, "third": "Al", "third_percent": 21, "fourth": "Ge", "fourth_percent": 15, "nitrogen": 0}, "nominal_atomic_percent": {"Al": 7.65, "Ge": 5.46, "O": 63.57, "Si": 17.85, "Zn": 5.46}, "method": "One cell of this glass, which learned potentials quenched from the melt and DFT then relaxed. One cell's values scatter about the glass's. Springs kept the hot anions from pairing. So fast a quench leaves more disorder than a real glass has, and the composition may really crystallise or unmix. VASP then calculated the cells in r²SCAN+rVV10 at one k-point, without spin. A cell counts as relaxed if no force is over 0.15 eV/Å. A learned potential proposes how the ions follow a strain or a field, and directions in which it slides are pinned. That can leave one cell's modulus a fifth too high. The moduli are Voigt's averages, an upper bound. Neighbours are counted within 1.32 times the cation's usual distance to its three nearest anions, and their means are over the cations. The mean bond length averages each kind of bond's median. The formation energy is from the elements' crystals and molecules, whose runs had their own cutoff and k-meshes, with no correction. The electrons' responses are plain r²SCAN's. The spectrum is of independent electrons on a finer mesh, with the empty bands raised by HSE06's shift. Tauc's line is fitted where α is 30,000 to 200,000 per cm, and no gap is given where it ends well below the cells' lowest transitions. The index is at 633 nm, from ε∞ in a finite field, with that spectrum's dispersion.", "check_against_measurements": {"summary": "Against measurements on dense films and bulk glasses of oxides and oxynitrides, this method's mean error, and its root-mean-square error in a change, were: density 1% low and 5% (45 cases); Young's modulus 18% low and 21% (29 cases); index 1% high and 3% (34 cases); dielectric constant κ 3% low and 37% (76 cases); Tauc gap 13% low and 23% (31 cases, and 1 with no value). Over amorphous materials of all sorts, they were 1% high and 2% for 50 bond lengths, and 1% high and 13% for 53 coordination numbers. No formation energy or thermal conductivity was compared.", "properties": {"density": {"bar": "met", "least_change_taken_as_resolved": "12%"}, "Young's modulus": {"bar": "missed, with an error in a change of 21% (23% among films), against a bar of 11% and 64% for predicting no change", "least_change_taken_as_resolved": "26%"}, "refractive index": {"bar": "missed, with an error in a change of 4.1% among films, against a bar of 3.5% and 19% for predicting no change", "least_change_taken_as_resolved": "7%"}, "dielectric constant κ": {"bar": "missed, with an error in a change of 37% (45% among films), against a bar of 15% and 90% for predicting no change", "least_change_taken_as_resolved": "45%"}, "Tauc gap": {"bar": "missed, with an error in a change of 23%, against a bar of 9% and 39% for predicting no change", "least_change_taken_as_resolved": "26%"}, "mean bond length": {"bar": "missed, with an error in a change of 2.7% among films, against a bar of 2% and 22% for predicting no change", "least_change_taken_as_resolved": "4%"}, "mean coordination number": {"bar": "missed, with an error in a change of 13% (15% among films), against a bar of 10% and 69% for predicting no change", "least_change_taken_as_resolved": "17%"}}}, "atoms_in_the_cell": {"Al": 8, "Ge": 5, "O": 63, "Si": 18, "Zn": 5}, "density_g_per_cm3": 2.938, "youngs_modulus_gpa": 75.947, "mean_coordination": 4.083, "mean_bond_length_angstrom": 1.727, "formation_energy_ev_per_atom": -2.67, "bulk_modulus_gpa": 44.167, "shear_modulus_gpa": 31.295, "failures": [], "structure_from_the_learned_potential": {"cubic_cell_side_angstrom": 11.191, "positions_angstrom": {"Al": [[7.297, 0.613, 2.969], [4.236, 7.51, 3.897], [6.157, 7.327, 7.688], [1.914, 0.173, 11.169], [7.197, 7.711, 2.828], [2.303, 3.069, 4.784], [9.656, 3.751, 8.062], [10.277, 6.913, 3.029]], "Ge": [[1.585, 9.988, 8.242], [2.839, 2.682, 9.686], [0.018, 9.047, 0.883], [5.972, 9.555, 0.647], [7.774, 0.056, 9.788]], "O": [[2.156, 10.133, 9.888], [11.044, 4.506, 7.27], [8.911, 9.112, 5.762], [0.959, 10.474, 1.124], [8.257, 1.017, 11.128], [5.888, 4.17, 3.45], [7.292, 7.048, 6.379], [3.491, 0.364, 0.665], [2.783, 8.959, 7.483], [1.73, 3.073, 8.387], [0.051, 9.207, 8.308], [1.864, 3.906, 3.348], [3.608, 0.31, 3.308], [10.455, 0.039, 5.525], [2.388, 5.678, 1.51], [3.562, 6.054, 10.337], [4.511, 8.679, 0.581], [5.865, 11.068, 1.855], [5.568, 6.791, 2.978], [8.856, 10.312, 8.804], [1.388, 0.166, 7.202], [6.861, 6.953, 9.199], [0.475, 4.32, 10.727], [6.678, 8.576, 4.301], [6.437, 10.262, 10.32], [3.843, 1.341, 9.302], [10.069, 9.326, 10.779], [10.406, 8.46, 2.272], [3.434, 8.92, 3.342], [4.716, 2.263, 2.104], [3.085, 3.548, 0.024], [1.099, 7.755, 0.232], [4.945, 5.017, 1.113], [4.043, 2.642, 4.726], [2.252, 5.656, 8.119], [8.183, 1.905, 2.285], [4.209, 3.928, 8.888], [7.152, 1.271, 8.678], [3.232, 6.054, 3.995], [5.483, 8.962, 7.493], [8.368, 3.763, 0.509], [1.614, 10.371, 4.733], [4.11, 10.366, 5.571], [2.26, 4.316, 6.065], [9.35, 7.638, 8.796], [6.026, 2.101, 6.716], [0.662, 6.345, 3.506], [1.343, 1.743, 10.522], [8.664, 7.167, 3.914], [10.005, 5.643, 1.784], [6.186, 1.482, 4.059], [4.1, 7.738, 5.642], [10.196, 2.65, 9.336], [10.44, 2.229, 0.749], [8.682, 2.753, 6.992], [1.296, 1.758, 5.181], [7.906, 0.306, 6.263], [8.391, 10.802, 3.811], [8.754, 6.291, 10.889], [4.679, 6.253, 7.722], [8.642, 5.043, 8.595], [7.413, 5.781, 1.9], [7.24, 8.695, 1.426]], "Si": [[7.576, 1.645, 7.094], [5.9, 5.326, 2.335], [5.204, 2.71, 3.59], [1.399, 4.358, 7.487], [4.367, 0.688, 1.911], [0.842, 0.317, 5.659], [11.174, 2.805, 10.589], [8.375, 6.431, 9.301], [3.759, 5.479, 8.802], [8.951, 10.681, 5.306], [8.828, 2.216, 0.869], [9.886, 9.093, 9.188], [3.098, 10.238, 4.157], [1.955, 5.478, 3.136], [4.159, 9.039, 6.641], [7.878, 7.984, 5.237], [3.475, 5.03, 0.45], [8.674, 5.285, 0.919]], "Zn": [[3.304, 5.984, 6.104], [2.836, 8.506, 11.036], [5.267, 2.205, 8.481], [5.034, 0.93, 5.606], [0.474, 5.927, 0.418]]}}, "structure_relaxed_by_dft": {"cubic_cell_side_angstrom": 11.1, "positions_angstrom": {"Al": [[7.251, 0.588, 2.956], [4.192, 7.468, 3.822], [6.115, 7.274, 7.672], [1.88, 0.144, 0.001], [7.183, 7.685, 2.81], [2.279, 3.066, 4.746], [9.556, 3.69, 7.973], [10.189, 6.806, 3.033]], "Ge": [[1.596, 9.87, 8.187], [2.821, 2.636, 9.592], [11.055, 8.955, 0.851], [5.935, 9.481, 0.618], [7.744, 0.056, 9.677]], "O": [[2.145, 10.01, 9.837], [10.924, 4.491, 7.218], [8.864, 9.019, 5.763], [0.89, 10.381, 1.133], [8.213, 0.942, 11.075], [5.896, 4.165, 3.445], [7.229, 6.949, 6.365], [3.453, 0.361, 0.666], [2.79, 8.844, 7.427], [1.739, 3.015, 8.261], [0.076, 9.06, 8.207], [1.823, 3.859, 3.294], [3.551, 0.35, 3.299], [10.338, 0.082, 5.586], [2.333, 5.655, 1.488], [3.516, 6.059, 10.286], [4.492, 8.573, 0.571], [5.817, 10.979, 1.847], [5.552, 6.782, 2.938], [8.809, 10.25, 8.641], [1.4, 0.179, 7.199], [6.779, 6.869, 9.204], [0.45, 4.274, 10.534], [6.656, 8.534, 4.29], [6.386, 10.18, 10.185], [3.868, 1.322, 9.221], [9.928, 9.249, 10.642], [10.23, 8.326, 2.214], [3.353, 8.862, 3.292], [4.702, 2.277, 2.087], [3.026, 3.517, 0.029], [1.043, 7.676, 0.187], [4.902, 4.967, 1.116], [4.015, 2.669, 4.696], [2.196, 5.62, 8.108], [8.091, 1.919, 2.285], [4.191, 3.932, 8.848], [7.152, 1.334, 8.617], [3.25, 5.979, 3.922], [5.486, 8.915, 7.438], [8.265, 3.72, 0.451], [1.557, 10.299, 4.726], [4.065, 10.297, 5.528], [2.225, 4.334, 6.002], [9.227, 7.557, 8.645], [5.959, 2.145, 6.673], [0.672, 6.32, 3.542], [1.322, 1.696, 10.407], [8.599, 7.069, 3.915], [9.956, 5.512, 1.801], [6.142, 1.457, 4.046], [4.114, 7.687, 5.563], [10.077, 2.544, 9.219], [10.36, 2.228, 0.749], [8.634, 2.733, 6.838], [1.278, 1.775, 5.188], [7.764, 0.28, 6.203], [8.378, 10.697, 3.77], [8.809, 6.233, 10.788], [4.623, 6.243, 7.671], [8.509, 4.941, 8.543], [7.375, 5.766, 1.844], [7.233, 8.665, 1.404]], "Si": [[7.504, 1.657, 6.999], [5.875, 5.309, 2.316], [5.193, 2.71, 3.58], [1.372, 4.339, 7.428], [4.33, 0.705, 1.906], [0.818, 0.341, 5.672], [11.069, 2.747, 10.461], [8.302, 6.35, 9.23], [3.71, 5.472, 8.755], [8.867, 10.585, 5.293], [8.747, 2.191, 0.867], [9.794, 8.999, 9.045], [3.035, 10.174, 4.127], [1.931, 5.433, 3.108], [4.16, 8.969, 6.581], [7.828, 7.893, 5.232], [3.429, 4.993, 0.459], [8.633, 5.219, 0.904]], "Zn": [[3.331, 5.936, 6.031], [2.815, 8.358, 10.944], [5.307, 2.279, 8.497], [4.967, 0.943, 5.6], [0.411, 5.868, 0.335]]}}, "run_times": ["melt and quench on the learned potential PET-MAD-S 1.6 (with VASP's single points, to correct its pressure), 6 runs (99 to 102 atoms): 9,595 to 10,923 s each on 4 vCPUs (AMD EPYC).", "r²SCAN+rVV10 relaxation in VASP, 6 runs (99 to 102 atoms): 775 to 3,211 s each on 16 vCPUs (AMD EPYC, Intel Xeon).", "r²SCAN response to a field in VASP, 4 runs (101 to 102 atoms): 1,065 to 3,938 s each on 16 vCPUs (AMD EPYC, Intel Xeon).", "r²SCAN response to a field in VASP (again, by damped steps, as the Born charges had missed their sum rule), 3 runs (101 to 102 atoms): 1,326 to 2,166 s each on 16 vCPUs (Intel Xeon).", "r²SCAN+rVV10 force constants in VASP, 4 runs (101 to 102 atoms): 1,009 to 2,301 s each on 16 vCPUs (AMD EPYC, Intel Xeon).", "r²SCAN+rVV10 elastic constants in VASP, 6 runs (99 to 102 atoms): 1,771 to 5,900 s each on 16 vCPUs (AMD EPYC, Intel Xeon).", "HSE06 levels in VASP, 4 runs (101 to 102 atoms): 168 to 560 s each on 16 vCPUs (AMD EPYC, Intel Xeon).", "r²SCAN optical spectrum in VASP, 4 runs (101 to 102 atoms): 540 to 1,412 s each on 16 vCPUs (AMD EPYC, Intel Xeon)."]}